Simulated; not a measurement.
{"formula": "ZnSb", "space_group": "Imm2", "property": "Mössbauer parameters", "of": {"nucleus": "121Sb"}, "method": {"name": "r²SCAN+rVV10", "program": "dft", "known_error": "In our tests its isomer shifts missed 16 measured ones by 0.5 mm/s on average, and its quadrupole couplings missed 83 measured ones of various elements, three of them Sb's, by 10% in the median."}, "notes": ["The parameters are for atoms at rest. Velocities are for the γ ray of 37.13 keV. The coupling is eQVzz, for the ground level's tabulated quadrupole moment Q of −543 mb (Stone, IAEA, INDC(NDS)-0833, 2021).", "The isomer shift is against InSb, from the density at the nucleus by a straight line that is fitted to the measured shifts of 16 sites. In our tests that line put InSb itself at +0.47 mm/s, and not at zero. How well it ranks similar crystals hasn't been tested.", "Spin–orbit coupling is left out, which can move the gradients at and beside Sb. In our tests it moved some heavy elements' by next to nothing, and Bi's in Bi₂Se₃ by over half."], "caution": "The crystal's structure or ground state is in some doubt; see the notes after the results.", "values": {"sites": {"Sb": {"isomer_shift_mm_per_s": -0.24, "quadrupole_coupling_mm_per_s": -14.59, "Vzz_1e21_V_per_m2": 33.3, "asymmetry": 0.1, "Vzz_axis": "along a"}}}, "structure": {"cell": {"a": 3.196, "b": 4.476, "c": 7.091}, "sites": [["Zn", "2a", 0, 0, 0], ["Sb", "2b", 0, 0.5, 0.189]], "relaxed_in": "r²SCAN+rVV10", "starting_structure": "a calculated one from the Alexandria database"}, "ground_state": {"method": "r²SCAN+rVV10", "program": "dft", "energy_above_hull_meV_per_atom": 39, "magnetic_order": "none"}, "notes_on_the_results": {"notes": ["By Löwdin's projections, Sb's valence shell holds 1.82 s and 4.05 p electrons, of which the p orbital along the axis of Vzz holds 1.06 electrons, and the two across it 1.50 each on average. These counts move charge from anions to cations, so they compare only between sites with like neighbours, and to about 0.03 electron. In our tests such counts followed large changes of a gradient, but not always those of about 10%. In a few test crystals an s electron was worth about −19 mm/s of shift, and a p electron +1.", "The remaining notes are on the crystal's structure and ground state.", "The crystal lies 39 meV per atom above another structure of this formula, a measured one (COD 9008882) in space group Pbca."]}, "run_times": {"this_property": ["r²SCAN+rVV10 single point with electric field gradients (2 atoms, 20,480 k-points): 26 s on 16 vCPUs (Intel Xeon).", "r²SCAN+rVV10 single point with electric field gradients (2 atoms, 7,776 k-points): 45 s on 4 vCPUs (Intel Xeon).", "r²SCAN+rVV10 single point (2 atoms, 4,608 k-points): 37 s on 4 vCPUs (Intel Xeon).", "Together these used 12 vCPU-minutes."]}}